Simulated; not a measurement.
{"formula": "Sr3La4O9", "space_group": "Cc", "property": "large polarons", "method": {"name": "r²SCAN, by Fröhlich's model and Feynman's solution of it, from the band masses, the Born charges and the vibrations at Γ", "program": "dft", "known_error": "In our tests on six simple semiconductors and halides, the electrons' coupling lay within 20% of the value that follows from measurements in five (listed by Devreese, arXiv:cond-mat/0004497) and was half of it in CuCl (whose measured phonon we took from memory), and holes, edges of d or f bands and compounds of Pb, Bi or Po weren't tested."}, "notes": ["Masses are in electron masses, at the polar phonons' energy from each band edge, and α is the Fröhlich coupling. The model leaves out short-range forces, which can trap a carrier whatever its α.", "Here k is in the reciprocal vectors of the cell that is given.", "The remaining notes are on the crystal's structure and ground state.", "The gap in r²SCAN is typically 20 to 30% too narrow, by our tests."], "caution": "Some of these results are doubtful; see the notes after them.", "values": {"electron_frohlich_coupling": 5.16, "electron_polaron_binding_meV": 305, "electron_polaron_mass_m_e": 11, "hole_frohlich_coupling": 6.4, "hole_polaron_binding_meV": null, "hole_polaron_mass_m_e": null, "mean_longitudinal_polar_phonon_meV": 55}, "structure": {"cell": {"a": 11.781, "b": 7.293, "c": 13.427, "beta": 115.21}, "sites": [["Sr", "4a", 0, 0.0652, 0], ["Sr", "4a", 0.0964, 0.1603, 0.276], ["Sr", "4a", 0.1809, 0.4188, 0.9453], ["La", "4a", 0.0961, 0.3593, 0.6592], ["La", "4a", 0.3056, 0.1249, 0.5674], ["La", "4a", 0.3541, 0.3124, 0.225], ["La", "4a", 0.376, 0.1292, 0.863], ["O", "4a", 0.0643, 0.1377, 0.847], ["O", "4a", 0.0927, 0.2656, 0.4725], ["O", "4a", 0.1281, 0.3467, 0.1071], ["O", "4a", 0.1983, 0.0576, 0.682], ["O", "4a", 0.2924, 0.4299, 0.8196], ["O", "4a", 0.3316, 0.1756, 0.3971], ["O", "4a", 0.3696, 0.1863, 0.0443], ["O", "4a", 0.3823, 0.4195, 0.622], ["O", "4a", 0.481, 0.0244, 0.7516]], "relaxed_in": "r²SCAN", "starting_structure": "a calculated one from the Materials Project"}, "ground_state": {"method": "r²SCAN", "program": "dft", "energy_above_hull_meV_per_atom": 38, "magnetic_order": "none"}, "notes_on_the_results": {"notes": ["ε∞ is 4.20 and ε₀ is 27.0, and 1/ε∞ − 1/ε₀, as a mean over directions, is 0.200. The longitudinal polar modes that screen most lie at about 62 meV.", "Electrons, at Γ: the conductivity mass is 2.6, and α uses ⟨√m⟩² = 2.5. Summed over the polar modes, α is 5.16, and with a mean phonon of 55 meV the length √(ħ/2mω) is 5.3 Å. The polaron is bound by 305 meV, and its mass is 11. So heavy a carrier, with so short a length, may really be a small polaron, which this model doesn't describe.", "Holes, at the zone-boundary point k = (1, 0, 0): the conductivity mass is 3.3, and α uses ⟨√m⟩² = 3.8. Summed over the polar modes, α is 6.40, and with a mean phonon of 54 meV the length √(ħ/2mω) is 4.3 Å. The polaron is bound by 394 meV, and its mass is 62. With the band's anisotropy, the coupling adds to the polaron's mass, to first order, as α = 9.25 would in a round band. By direction and band, the masses run from about 1.2 to 20 or more, so one mass stands for them only roughly. The polaron's binding and mass count as no value, since so strongly coupled a carrier may well trap itself and hop, which a large polaron's model doesn't describe. Many carriers would lie further from the edge than the band was followed, so the conductivity mass and the polaron's mass are rough. At Γ the valence bands are within 0.04 eV of this edge, which a parabola with that conductivity mass wouldn't be, so the holes' values are rough.", "Each band within 0.12 eV of an edge is calculated out to 0.4 Å⁻¹ from it, and interpolated smoothly between the calculated directions. The conductivity mass is from the carriers' mean squared speed in those bands, by Boltzmann's weights. Their kT is set to two fifths of the phonons' energy, so that a parabolic band's current would be carried at that energy.", "For the coupling and the range of masses, a band is taken as a parabola in each direction, which understates α and the polaron's mass where it flattens further out. Where it doesn't reach the phonons' energy, the parabola is fitted where it comes nearest to that, and is rough. In the coupling, a split-off band counts by its Boltzmann factor at 300 K, or is left out if it's over 0.04 eV away and flat in some direction. A polaron's mass is the conductivity mass times the factor that Feynman's whole solution gives for the ellipsoid that best fits its band."]}, "run_times": {"this_property": ["r²SCAN DFPT Γ-point phonons, permittivity and Born charges with their ground state (32 atoms, 24 k-points, further k-points of its own for the field's response): 3.4 min on 16 vCPUs (AMD EPYC).", "r²SCAN single point with band energies, 4 runs (32 atoms, 24 k-points): from 21 s (bands at 15 k-points) to 85 s (bands at 105 k-points) on 16 vCPUs (AMD EPYC), summing to 3.5 min.", "Together these used 1.8 vCPU-hours."]}}